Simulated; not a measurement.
{"formula": "Ag5O2(PO4)2", "space_group": "P-1", "property": "band gap", "method": {"name": "HSE06, without phonons or spin–orbit coupling", "program": "dft", "known_error": "We have no test on such magnets, and in our tests on 44 magnetic insulators of 3d metals HSE06 missed the measured gap by 0.7 eV on average."}, "notes": ["Whether the gap is direct is judged in the zone of the magnetic cell, which is twice as large as the crystal's primitive cell and folds its bands.", "The remaining notes are on the crystal's structure and ground state.", "r²SCAN can choose the wrong magnetic order, or give one to a crystal that really has none."], "values": {"band_gap_eV": 1.46, "gap_type": "indirect", "least_direct_gap_eV": 1.52, "sizes_of_the_largest_moments_within_atomic_spheres_μB": {"Ag": 0.45}}, "structure": {"cell": {"a": 5.294, "b": 5.854, "c": 7.965, "alpha": 98.49, "beta": 92.67, "gamma": 109.11}, "sites": [["Ag", "1a", 0, 0, 0], ["Ag", "2i", 0.0999, 0.2851, 0.6131], ["Ag", "2i", 0.3076, 0.6727, 0.0314], ["P", "2i", 0.4573, 0.1573, 0.2974], ["O", "2i", 0.0353, 0.4168, 0.8522], ["O", "2i", 0.1936, 0.0769, 0.3848], ["O", "2i", 0.323, 0.6469, 0.5797], ["O", "2i", 0.3858, 0.2602, 0.1359], ["O", "2i", 0.4525, 0.0636, 0.7651]], "relaxed_in": "r²SCAN", "starting_structure": "a calculated one from the Open Quantum Materials Database"}, "ground_state": {"method": "r²SCAN", "program": "dft", "energy_above_hull_meV_per_atom": 42, "band_gap_eV": 0.09, "magnetic_order": "antiferromagnetic"}, "run_times": {"this_property": ["HSE06 single point with band energies, 2 runs (34 atoms, 18 k-points, bands at 7 k-points, spin-polarised): 78 to 83 s each on 32 vCPUs (AMD EPYC)."]}}